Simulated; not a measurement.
{"title": "HF replacing OCH₃ on (*N)₂(*NH)Si(OCH₃), on β-Si₃N₄(0001) with 6.0 NH₂ and 6.0 NH per nm²", "sort": "exchange of an end group", "process": "chemical etching, by neutral molecules or atoms in a vacuum, with no ions, light or solvent", "equation": "(*N)₂(*NH)Si(OCH₃) + HF(g) → (*N)₂(*NH)SiF + CH₃OH(g)", "notation": "A star marks an atom that is bound to the rest of the solid, a dot a dangling bond, and (g) one molecule or atom in the gas.", "surface": "β-Si₃N₄(0001) with 6.0 NH₂ and 6.0 NH per nm². On the reacting Si atom, OCH₃ took the place of NH₂.", "molecules": ["HF, hydrogen fluoride"], "series": [{"series": "A molecule breaks one of a surface atom's bonds (the proton's relay: none; the surface: β-Si₃N₄(0001) with 6.0 NH₂ and 6.0 NH per nm²; the site: 1; the bond: to OCH₃; the atom's end groups: (OCH₃); the atom's bonds to the solid: 3)", "what_changes": "the etchant", "here": "HF"}, {"series": "A molecule breaks one of a surface atom's bonds (the etchant: HF; the surface: β-Si₃N₄(0001) with 6.0 NH₂ and 6.0 NH per nm²; the site: 1; the bond: to OCH₃; the atom's end groups: (OCH₃); the atom's bonds to the solid: 3)", "what_changes": "the proton's relay", "here": "none"}, {"series": "A molecule breaks one of a surface atom's bonds (the etchant: HF; the proton's relay: none; the surface: β-Si₃N₄(0001) with 6.0 NH₂ and 6.0 NH per nm²; the site: 1; the atom's bonds to the solid: 3; the kind of bond: an end group's)", "what_changes": "the atom's end groups", "here": "(OCH₃), bond to OCH₃"}, {"series": "A molecule breaks one of a surface atom's bonds (the etchant: HF; the proton's relay: none; the atom's end groups: (OCH₃); the atom's bonds to the solid: 3; the kind of bond: an end group's)", "what_changes": "the surface and its site", "here": "β-Si₃N₄(0001) with 6.0 NH₂ and 6.0 NH per nm²; site 1; (*N)₂(*NH)Si(OCH₃); bond to OCH₃"}], "method": {"slab": "The slab was cut from the bulk crystal, with five atomic planes. Its lowest layers are held at the bulk's places, and their cut bonds are capped with H. Its top was annealed with the learned potential PET-MAD-S 1.6, and r²SCAN+rVV10 then chose among several forms. For this record DFT relaxed all but the 60 held atoms of the slab's 161 (Si₄₅CH₄₆N₆₈O), in a periodic cell of 13.16 by 13.16 Å at 120° (1.50 nm²) that is 25 Å high. The cell's sides and the held atoms' places were set beforehand, with our DFT code, another plane-wave PAW code.", "dft": "Plane-wave PAW DFT in VASP 6.6.1, with a cutoff of 500 eV, the Γ point alone, Gaussian smearing of 0.01 eV and a dipole correction. Each gas is one molecule in a box, at the same cutoff. The PAW datasets are VASP's C_GW_new, F_GW_new, H_GW, N_GW_new, O_GW_new and Si, whose projectors are applied in real space on slabs. Structures were converged on r²SCAN+rVV10's own forces, to 0.03 eV/Å unless a doubt says otherwise, by our optimiser, in which a learned potential only chooses the next point. Each energy is then a single point from a fresh start, with its total moment held at a whole number. Where a closed shell on a slab had orbitals that polarise easily, or a narrow gap, a start with opposed moments was tried too, and a triplet if that won, if the gap was narrow or, in r²SCAN+rVV10, if one atom had filled and empty levels close together. A molecule with a small gap was tried at other total moments. Other methods began from r²SCAN+rVV10's moments, and on a slab kept an open shell's total. The lowest state is given, and that search can miss a lower one. The values in HSE06-D3(BJ), rev-vdW-DF2 and RPBE are such single points on r²SCAN+rVV10's structures, and not those methods' own minima or saddles. RPBE has no dispersion term, so can put a state that dispersion binds, as it does a large adsorbed molecule, far too high. Short launches in RPBE start each run, seed its spins, and print the charges of r²SCAN+rVV10's orbitals, which they then hold still. Their energies and forces, of which VASP can warn, aren't used. HSE06's exact exchange is on VASP's coarser grid (PRECFOCK = Fast), which by an estimate puts about 1% of such cases off by 0.02 to 0.05 eV, or over 10% of a small value.", "search": "Paths were searched with the potential PET-MAD (PET-MAD-S 1.6, learned from r²SCAN without spin), with D3(BJ) added. From 1 choice of reacting atoms it relaxed 177 poses with the bonds half made, tried to climb from 26 of them to saddles, and drove the bonds from 16 other starts, and found 42 paths, repeats included. 5 of the lowest paths were then tried in DFT. The record gives one that runs downhill from the gas if there is one, and otherwise the lowest, preferring those without side reactions. Each saddle has a negative curvature in DFT, and was followed down on both sides. A lower path, or another reaction altogether, may exist. Any barrier between the gas and the path's start wasn't searched for in DFT. Beside those counts, a second search from 35 new starts, with another learned potential, offered DFT two further paths. The path that is given came from it. The lowest product was also sought by a second search, from new starts. Adsorbed forms were then sought again, by 114 relaxations on PET-MAD, this time also keeping those in which a proton passes to a base. Some began on the nearby NH₂ groups, which was only tried for hydrogen halides. DFT relaxed 1 of the new forms, which gave the adsorbed complex.", "clusters": "A value “on a cluster” is the slab's in HSE06-D3(BJ), plus the named method's less HSE06-D3(BJ)'s on CH10FN3OSi, which is cut from each structure around the reacting atoms, with H on its 5 cut bonds. A gas is its own cluster. Those runs are PySCF's, all-electron and scalar-relativistic (X2C), with density fitting and no counterpoise correction. The functionals are in x2c-TZVPPall with added diffuse functions, and the VV10 and rVV10 terms are evaluated on densities that were converged without them. CCSD(T) is on restricted Hartree–Fock orbitals in x2c-TZVPPall, with a frozen core, and without the empty natural orbitals that MP2 and HSE06 hardly fill. MP2 adds those orbitals and the step to x2c-QZVPPall with diffuse functions, without extrapolating. Whatever the cluster leaves out, such as most of a molecule's binding by dispersion, stays the hybrid's. As a test of the cut, the change from r²SCAN+rVV10 to HSE06-D3(BJ) in the barrier differs by 0.01 eV between cluster and slab, or 1% of that value. In six steps of deposition, ωB97M-V's values on a cluster lay a mean 0.07 eV (6%) from its values on the whole slab in our DFT code, mostly binding more, and 0.19 eV (25%) for one adsorption.", "zero_point_terms": "They are harmonic, from the vibrations of 12 atoms at and around the reacting bonds, with all the others held. DFT's are from central differences of 0.03 Å, which soften the turning of an X–H, so that a free H₂'s or HF's reads up to about 200i cm⁻¹. "}, "known_errors": ["Where 17 saddles from the same search were set against experiments, mostly for small molecules on silicon and metals, r²SCAN+rVV10's energy from the gas was off by 0.38 eV on average (70% of their mean size), and too low in 16. Against seven measured activation energies of eliminations from silanes, halodisilanes and germanes in the gas, r²SCAN+rVV10 with zero-point terms was off by 0.18 eV on average (8%), and missed our mark on the changes between like reactions (0.28 eV off, or about 100% of their mean size). On those molecules ωB97M-V (7%) and CCSD(T) (5%) met our marks. The highest step of one atom's removal didn't predict the measured activation energies of eight whole etches of Si and SiO₂, and missed our mark. Three of those, all by halogens or their atoms, had a stage for which no path to a stable product was found, and the other five were off by 0.8 eV on average (about 80%). These checks, and any counts of repeated searches, are from calculations in our DFT code, another code. The quickest 26 of 28 steps that were searched afresh in both codes had the same sort of outcome, though in one a search found only a part of the path. Their r²SCAN+rVV10 barriers and other energies differed by a mean 0.018 eV (under 2%), and by at most 0.05 eV but for two reaction energies (0.13 and 0.28 eV), whose searches probably found different products. The other 2 weren't compared.", "In a random 44 steps with a whole barrier, a harder search from another seed moved that by a mean 0.04 eV (3%), and lowered no highest saddle by over 0.05 eV, but in two it found only a barrier 0.3 or 0.5 eV (5 or 48%) higher. Of eight with a partial or stray path, it lowered one by 1.05 eV (75% of those barriers' mean). Of 11 with no barrier, it gave a saddle in one. ", "Energies are electronic ones, extrapolated to no smearing, with no zero-point, thermal or entropy terms and no spin–orbit coupling. They hold for this slab and coverage, and the slab's size wasn't varied for this case.", "A lower adsorbed form may still lie nearby. "], "doubts": ["The crystal's own narrow channels run straight through the slab, to its held back."], "reacting_bonds": {"mechanism_searched": "The reacting Si atom gains F, and the O atom from which it parts gains H.", "site_and_mechanism": "directly", "bonds_to_form": ["Si85–F162", "O157–H163"], "bonds_to_break": ["F162–H163", "Si85–O157"]}, "outcome": "One saddle was found on the path.", "values": [{"quantity": "barrier", "definition": "The energy of the saddle less that of the adsorbed complex. The path itself starts 0.30 eV above the latter, and no barrier between those two was calculated.", "eV": {"r²SCAN+rVV10": 2.02, "CCSD(T) on a cluster": 2.26, "HSE06-D3(BJ)": 2.13, "rev-vdW-DF2": 1.93, "RPBE": 2.08, "ωB97M-V on a cluster": 2.13}, "agreement": "The slab's 3 methods with dispersion span 0.20 eV, or 10% of r²SCAN+rVV10's value.", "zero_point_term_to_add_eV": {"r²SCAN+rVV10": 0.02}}, {"quantity": "saddle's energy from the gas", "definition": "The energy of the saddle less that of the reactants apart. It's negative where the saddle lies below the gas's level.", "eV": {"r²SCAN+rVV10": 1.17, "CCSD(T) on a cluster": 1.49, "HSE06-D3(BJ)": 1.37, "rev-vdW-DF2": 1.12, "RPBE": 1.54, "ωB97M-V on a cluster": 1.35}, "agreement": "The slab's 3 methods with dispersion agree on the sign, and span 0.25 eV, or 21% of r²SCAN+rVV10's value. RPBE, without dispersion, has the same sign as r²SCAN+rVV10.", "zero_point_term_to_add_eV": {"r²SCAN+rVV10": 0.06}}, {"quantity": "reverse barrier", "definition": "The energy of the saddle less that of the path's end.", "eV": {"r²SCAN+rVV10": 2.13, "CCSD(T) on a cluster": 2.31, "HSE06-D3(BJ)": 2.2, "rev-vdW-DF2": 1.97, "RPBE": 2.39, "ωB97M-V on a cluster": 2.19}, "agreement": "The slab's 3 methods with dispersion span 0.23 eV, or 11% of r²SCAN+rVV10's value.", "zero_point_term_to_add_eV": {"r²SCAN+rVV10": -0.03}}, {"quantity": "adsorption energy", "definition": "The energy of the adsorbed complex less that of the reactants apart. It's negative where the gas binds, before it reacts. Only places near the reacting sites were searched.", "eV": {"r²SCAN+rVV10": -0.86, "CCSD(T) on a cluster": -0.77, "HSE06-D3(BJ)": -0.76, "rev-vdW-DF2": -0.81, "RPBE": -0.54, "ωB97M-V on a cluster": -0.79}, "agreement": "The slab's 3 methods with dispersion agree on the sign, and span 0.10 eV, or 12% of r²SCAN+rVV10's value. RPBE, without dispersion, has the same sign as r²SCAN+rVV10.", "zero_point_term_to_add_eV": {"r²SCAN+rVV10": 0.03}}, {"quantity": "reaction energy", "definition": "The energy of the products apart less that of the reactants apart. It's negative where the step releases energy. The surface after was relaxed from this path's end, and may not be in its lowest form.", "eV": {"r²SCAN+rVV10": -0.49, "CCSD(T) on a cluster": -0.42, "HSE06-D3(BJ)": -0.42, "rev-vdW-DF2": -0.45, "RPBE": -0.87, "ωB97M-V on a cluster": -0.43}, "agreement": "The slab's 3 methods with dispersion agree on the sign, and span 0.07 eV, or 14% of r²SCAN+rVV10's value. RPBE, without dispersion, has the same sign as r²SCAN+rVV10.", "zero_point_term_to_add_eV": {"r²SCAN+rVV10": 0.05}}, {"quantity": "reaction energy before anything leaves", "definition": "The energy of the path's end less that of the reactants apart.", "eV": {"r²SCAN+rVV10": -0.96, "CCSD(T) on a cluster": -0.82, "HSE06-D3(BJ)": -0.83, "rev-vdW-DF2": -0.85, "RPBE": -0.85, "ωB97M-V on a cluster": -0.84}, "agreement": "The slab's 3 methods with dispersion agree on the sign, and span 0.13 eV, or 14% of r²SCAN+rVV10's value. RPBE, without dispersion, has the same sign as r²SCAN+rVV10.", "zero_point_term_to_add_eV": {"r²SCAN+rVV10": 0.09}}, {"quantity": "desorption energy of what leaves", "definition": "The energy of the products apart less that of the path's end. It includes the surface's relaxation afterwards, and no barrier to it was searched for.", "eV": {"r²SCAN+rVV10": 0.47, "CCSD(T) on a cluster": 0.4, "HSE06-D3(BJ)": 0.41, "rev-vdW-DF2": 0.4, "RPBE": -0.02, "ωB97M-V on a cluster": 0.41}, "agreement": "The slab's 3 methods with dispersion agree on the sign, and span 0.07 eV, or 15% of r²SCAN+rVV10's value.", "zero_point_term_to_add_eV": {"r²SCAN+rVV10": -0.04}}], "rate_constants": {"about": "log₁₀ of rates in s⁻¹ over one saddle at one site, by harmonic transition-state theory. Each takes its method's energies, and r²SCAN+rVV10's quantum vibrations of the atoms that the zero-point terms cover, with those under 50 cm⁻¹ raised to that. The spread is that of the methods with dispersion. It isn't the whole error, since tunnelling, other paths, anharmonic motion and the other atoms' entropy are left out. None is given where a barrier is too low for the theory, or from a molecule that the method binds by under 3kT. They haven't been checked against measurements, and aren't rates of growth or etching.", "tables": [{"of": "From the gas over the saddle. It's for a free site and an ideal gas at 1 Torr, and holds while adsorbed molecules mostly desorb again. None is given where they would mostly fill the site.", "rates": [{"celsius": 250, "log10_per_second": {"r²SCAN+rVV10": -9.2, "CCSD(T) on a cluster": -12.3, "HSE06-D3(BJ)": -11.2, "rev-vdW-DF2": -8.8, "RPBE": -12.8, "ωB97M-V on a cluster": -10.9}, "spread_in_decades": 3.5}, {"celsius": 600, "log10_per_second": {"r²SCAN+rVV10": -4.5, "CCSD(T) on a cluster": -6.4, "HSE06-D3(BJ)": -5.7, "rev-vdW-DF2": -4.3, "RPBE": -6.7, "ωB97M-V on a cluster": -5.6}, "spread_in_decades": 2.1}]}, {"of": "From the adsorbed complex over the saddle. The molecule can desorb instead, so this doesn't rank gases by how readily they react.", "rates": [{"celsius": 25, "log10_per_second": {"r²SCAN+rVV10": -22.8, "CCSD(T) on a cluster": -26.9, "HSE06-D3(BJ)": -24.7, "rev-vdW-DF2": -21.3, "RPBE": -23.8, "ωB97M-V on a cluster": -24.7}, "spread_in_decades": 5.6}, {"celsius": 250, "log10_per_second": {"r²SCAN+rVV10": -7.9, "CCSD(T) on a cluster": -10.2, "HSE06-D3(BJ)": -9.0, "rev-vdW-DF2": -7.1, "RPBE": -8.5, "ωB97M-V on a cluster": -9.0}, "spread_in_decades": 3.1}, {"celsius": 600, "log10_per_second": {"r²SCAN+rVV10": 0.0, "CCSD(T) on a cluster": -1.4, "HSE06-D3(BJ)": -0.7, "rev-vdW-DF2": 0.5, "RPBE": -0.3, "ωB97M-V on a cluster": -0.7}, "spread_in_decades": 1.9}]}, {"of": "Backwards from the path's end over the saddle. The molecule can desorb instead, so this doesn't rank gases by how readily they react.", "rates": [{"celsius": 25, "log10_per_second": {"r²SCAN+rVV10": -24.1, "CCSD(T) on a cluster": -27.2, "HSE06-D3(BJ)": -25.3, "rev-vdW-DF2": -21.4, "RPBE": null, "ωB97M-V on a cluster": -25.2}, "spread_in_decades": 5.8}, {"celsius": 250, "log10_per_second": {"r²SCAN+rVV10": -9.0, "CCSD(T) on a cluster": -10.8, "HSE06-D3(BJ)": -9.7, "rev-vdW-DF2": -7.5, "RPBE": null, "ωB97M-V on a cluster": -9.6}, "spread_in_decades": 3.3}, {"celsius": 600, "log10_per_second": {"r²SCAN+rVV10": -1.0, "CCSD(T) on a cluster": -2.1, "HSE06-D3(BJ)": -1.5, "rev-vdW-DF2": -0.1, "RPBE": null, "ωB97M-V on a cluster": -1.4}, "spread_in_decades": 2.0}]}]}, "notes": ["A separate search over sites and conformers found no product of this equation alone that lies more than 0.05 eV below this path's."], "states": {"about": "All of these are r²SCAN+rVV10's, unless a key names another method. An atom's number is its place in the cell, and a bonded neighbour is any atom within about 1.3 times the sum of the covalent radii, which at a saddle can be a mere contact. Energies count from the surface before the step, with any arriving gas far away. An imaginary wavenumber is from DFT's curvature along a direction that the optimiser's model gave, so its size is roughly a lower limit. Stiff vibrations are the harmonic ones above 1300 cm⁻¹, of the atoms around the reacting bonds alone. A slab's gap and edges are those of the whole thin slab at its k-points, surface states and underside included, so they aren't the material's own. Where a molecule has no bound empty level, its LUMO is a state of its box. The dipole is the whole cell's, and is positive where its positive end is on top. Bader's charges are from VASP's smooth valence density, in basins that critic2 found, and in tests lay up to 0.23 e from those of our DFT code (about 6% of Si's, and 10% of H's). ", "in_order": [{"state": "the surface before the step", "is": "a minimum", "lengths_Å": {"Si85–O157": 1.65}, "stiff_vibrations_per_cm": [1465, 1478, 1485, 2967, 3043, 3086, 3360], "bonded_neighbours_Å": {"Si85": "O157 1.65, N99 1.71, N94 1.72, N79 1.73", "O157": "C158 1.41, Si85 1.65"}, "bader_charges_e": {"Si85": 3.13, "O157": -1.41}, "gap_eV": {"r²SCAN+rVV10": 3.76, "HSE06-D3(BJ)": 4.23}, "band_edges_from_the_vacuum_eV": {"r²SCAN+rVV10": {"highest_filled": -4.3, "lowest_empty": -0.53}, "HSE06-D3(BJ)": {"highest_filled": -4.88, "lowest_empty": -0.65}}, "dipole_e_Å": 0.71, "angles_deg": {"Si85–O157–C158": 125}}, {"state": "the arriving gas", "is": "a molecule of HF", "lengths_Å": {"F162–H163": 0.92}, "stiff_vibrations_per_cm": [4055], "bonded_neighbours_Å": {"F162": "H163 0.92", "H163": "F162 0.92"}, "bader_charges_e": {"F162": -0.77, "H163": 0.77}, "homo_lumo_gap_eV": {"r²SCAN+rVV10": 9.72, "HSE06-D3(BJ)": 10.73}}, {"state": "the adsorbed complex", "is": "a minimum off the path, the lowest that was found with the gas whole, which may lie at another site", "energy_eV": -0.86, "lengths_Å": {"F162–H163": 1.05, "H163–N149": 1.42, "F162–H130": 2.03}, "stiff_vibrations_per_cm": [1464, 1476, 1483, 1859, 2967, 3022, 3090, 3357], "bonded_neighbours_Å": {"H130": "N97 1.02", "N149": "H152 1.02, H155 1.02, Si92 1.78", "F162": "H163 1.05", "H163": "F162 1.05"}, "bader_charges_e": {"H130": 0.47, "N149": -1.58, "F162": -0.81, "H163": 0.68, "sum over the atoms from the gas": -0.13}, "gap_eV": {"r²SCAN+rVV10": 3.89, "HSE06-D3(BJ)": 4.39}, "dipole_e_Å": 0.49}, {"state": "the path's start", "is": "a minimum", "energy_eV": -0.56, "lengths_Å": {"Si85–F162": 3.83, "O157–H163": 1.45, "F162–H163": 0.98, "Si85–O157": 1.69}}, {"state": "the saddle", "is": "a saddle", "energy_eV": 1.17, "lengths_Å": {"Si85–F162": 2.23, "O157–H163": 1.05, "F162–H163": 1.3, "Si85–O157": 1.95}, "angles_deg": {"H163–F162–Si85": 72, "O157–Si85–F162": 63, "F162–H163–O157": 137, "Si85–O157–H163": 89}, "imaginary_wavenumber_per_cm": 285, "bonded_neighbours_Å": {"Si85": "N99 1.70, N94 1.72, N79 1.73, O157 1.95, F162 2.23", "O157": "H163 1.05, C158 1.44, Si85 1.95", "F162": "Si85 2.23", "H163": "O157 1.05"}, "bader_charges_e": {"Si85": 3.08, "O157": -1.32, "F162": -0.81, "H163": 0.7}, "gap_eV": {"r²SCAN+rVV10": 3.63, "HSE06-D3(BJ)": 4.08}, "dipole_e_Å": 0.87}, {"state": "the path's end", "is": "a minimum", "energy_eV": -0.96, "lengths_Å": {"Si85–F162": 1.62, "O157–H163": 0.97, "F162–H163": 1.92, "Si85–O157": 3.87}, "bonded_neighbours_Å": {"Si85": "F162 1.62, N99 1.69, N94 1.71, N79 1.71", "O157": "H163 0.97, C158 1.42", "F162": "Si85 1.62", "H163": "O157 0.97"}, "bader_charges_e": {"Si85": 3.14, "O157": -1.2, "F162": -0.87, "H163": 0.65}, "gap_eV": {"r²SCAN+rVV10": 3.91, "HSE06-D3(BJ)": 4.34}, "dipole_e_Å": 0.53}, {"state": "the surface after the step", "is": "a minimum", "lengths_Å": {"Si85–F162": 1.61}, "stiff_vibrations_per_cm": [3378], "bonded_neighbours_Å": {"Si85": "F162 1.61, N99 1.70, N94 1.71, N79 1.71", "F162": "Si85 1.61"}, "bader_charges_e": {"Si85": 3.15, "F162": -0.87}, "gap_eV": {"r²SCAN+rVV10": 3.85, "HSE06-D3(BJ)": 4.3}, "band_edges_from_the_vacuum_eV": {"r²SCAN+rVV10": {"highest_filled": -4.42, "lowest_empty": -0.57}, "HSE06-D3(BJ)": {"highest_filled": -5.04, "lowest_empty": -0.74}}, "dipole_e_Å": 0.6}, {"state": "the leaving gas", "is": "a molecule of CH₄O", "lengths_Å": {"O157–H163": 0.96}, "stiff_vibrations_per_cm": [1367, 1467, 1486, 1500, 2984, 3038, 3111, 3797], "bonded_neighbours_Å": {"O157": "H163 0.96, C158 1.42", "H163": "O157 0.96"}, "bader_charges_e": {"O157": -1.16, "H163": 0.6}, "homo_lumo_gap_eV": {"r²SCAN+rVV10": 6.38, "HSE06-D3(BJ)": 7.05}}]}, "structures": {"about": "Positions in Å of the reacting groups and the atoms that hold them, with the vacuum along +z. The minima and saddles are r²SCAN+rVV10's. The slab is periodic in its plane, so two bonded atoms may be printed a cell apart.", "the path's start": "N79 1.96 1.38 11.56; Si85 1.52 2.25 12.97; N94 2.19 3.81 13.17; N99 -0.17 2.44 12.94; O157 1.91 1.41 14.39; C158 1.49 1.99 15.62; H159 2.14 2.83 15.90; H160 0.46 2.37 15.55; H161 1.54 1.22 16.39; F162 3.81 0.10 15.16; H163 3.05 0.60 14.79", "the saddle": "N79 1.94 1.38 11.61; Si85 1.49 2.19 13.07; N94 2.21 3.74 13.27; N99 -0.17 2.50 12.87; O157 1.03 1.47 14.82; C158 0.76 2.35 15.93; H159 1.60 3.02 16.09; H160 -0.13 2.93 15.71; H161 0.60 1.73 16.82; F162 3.08 1.09 14.17; H163 2.00 1.07 14.89", "the path's end": "N79 1.98 1.39 11.53; Si85 1.55 2.24 12.95; N94 2.19 3.81 13.17; N99 -0.14 2.37 12.95; O157 0.31 0.19 15.99; C158 0.40 1.39 16.75; H159 0.20 2.28 16.13; H160 -0.37 1.33 17.52; H161 1.38 1.50 17.22; F162 2.07 1.42 14.24; H163 0.94 0.26 15.26"}, "run_times": ["relaxations with the learned potential PET-MAD and D3(BJ) (161 atoms): 181 s on 8 vCPUs (AMD EPYC).", "search for the step's paths with the learned potential PET-MAD and D3(BJ) (163 atoms): 4,565 s on 16 vCPUs (Intel Xeon).", "starts for a second search with the learned potential PET-MAD and D3(BJ) (163 atoms): 650 s on 8 vCPUs (AMD EPYC).", "searches for saddles and their ends with a learned potential, and not DFT (163 atoms): 49 s on one shared H100.", "single points on a second search's paths with the learned potential PET-MAD and D3(BJ) (163 atoms): 291 s on 4 vCPUs (Intel Xeon).", "search for the lowest product with the learned potential PET-MAD and D3(BJ) (163 atoms): 337 s on 16 vCPUs (AMD EPYC).", "first guesses at the step's saddles with the learned potential PET-MAD and D3(BJ) (163 atoms): 566 s on 16 vCPUs (AMD EPYC).", "relaxations with a learned potential, and not DFT (157 atoms): 17 s on one shared H100.", "checks of the proposed structures with the learned potential PET-MAD and D3(BJ) (163 atoms): 77 s on 8 vCPUs (AMD EPYC).", "search for adsorbed complexes with the learned potential PET-MAD and D3(BJ) (163 atoms): 694 s on 16 vCPUs (Intel Xeon).", "single points of a molecule or a capped cluster in HSE06-D3(BJ), ωB97M-V, r²SCAN+rVV10, in a triple-zeta basis, in PySCF, 7 runs (2 to 17 atoms): 10 to 109 s each on 8 vCPUs (AMD EPYC, Intel Xeon).", "CCSD(T) of a molecule or a capped cluster in a triple-zeta basis, with MP2 in a quadruple-zeta one, in PySCF, 4 runs (2 to 15 atoms): 10 to 127 s each on 8 vCPUs (AMD EPYC, Intel Xeon).", "CCSD(T) of a molecule or a capped cluster in a triple-zeta basis, with MP2 in a quadruple-zeta one, in PySCF, 3 runs (17 atoms): 198 to 298 s each on 16 vCPUs (AMD EPYC)."]}